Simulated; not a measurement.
{"formula": "V12MnSn3", "space_group": "Pmmm", "property": "relaxed structure and formation energy", "method": {"name": "r²SCAN", "program": "dft", "known_error": "On magnetic metals in our tests, it missed measured formation enthalpies by 0.08 eV per atom and volumes by 2% on average. Its competing phases and elements may have used any of our builds. Put on one zero, their energies agreed within 0.13 meV per atom in nine of ten, but about one magnetic run in fifty ended in another state."}, "notes": ["A learned potential took the relaxation's first steps, and DFT finished it. No distortion of lower symmetry was looked for, except any that an order of spins or orbitals brings, so the crystal may be unstable against one.", "The values with spin–orbit coupling rest on a further run, with no atom moved and the spins started along c. All the others leave it out.", "The hull is built from a list of measured and predicted phases of these elements, in the same method. Most of those were relaxed by a learned potential and then loosely by DFT, which in a few left the potential's cell as it was.", "In our tests the cohesive energies of 22 transition metals missed by 0.4 eV per atom on average, and a compound carries its elements' errors in proportion.", "The states at the Fermi level are averaged over about 0.1 eV.", "A label such as V1 counts that element's sites, in the structure's order.", "Our list of phases has no other structure of this formula, so none was compared.", "r²SCAN puts grey tin, the reference for Sn, about 0.1 eV per atom too far below white tin, the metal (against the real difference in Mehl et al., arXiv:2010.07168). So a metal's formation energy can be about 0.1 eV too high for each Sn atom, as our fit to measured intermetallics also finds, with a wide scatter. That changes its energy above the hull only where elemental Sn is a competing phase.", "r²SCAN can give a metal moments that are too large, or that the real one lacks, and can choose the wrong order."], "caution": "Some of these results are doubtful; see the notes after them.", "values": {"formation_energy_eV_per_atom": -0.086, "energy_above_hull_meV_per_atom": 53, "cohesive_energy_eV_per_atom": 4.4, "band_gap_eV": 0.0, "states_at_fermi_level_per_eV_per_atom": 0.84, "unenhanced_sommerfeld_coefficient_mJ_per_K2_per_mol_of_atoms": 1.97, "density_g_per_cm3": 7.28, "volume_Å3_per_atom": 14.58, "magnetic_order": "antiferromagnetic", "kind_of_order_is_decided_in_this_method": false, "net_moment_μB_per_formula_unit": 0.0, "formation_energy_with_spin_orbit_eV_per_atom": -0.086, "band_gap_with_spin_orbit_eV": 0.0, "states_at_fermi_level_with_spin_orbit_per_eV_per_atom": 0.84, "dimensions_of_bonding": 3, "is_polar": false, "nearest_neighbours_Å": {"V–V": 2.23, "V–Mn": 2.6, "V–Sn": 2.72}, "neighbours": {"V1 and V3": "10 V (2 at 2.23 to 2.55 and 8 at 2.90 to 2.98 Å), 2 Mn at 2.68 to 2.71 Å and 2 Sn at 2.75 to 2.78 Å", "V2": "10 V (2 at 2.41 to 2.46 and 8 at 3.01 to 3.12 Å) and 4 Sn (2 at 2.73 and 2 at 2.74 Å)", "V4": "10 V (2 at 2.49 to 2.55 and 8 at 2.99 to 3.01 Å) and 4 Sn (2 at 2.72 and 2 at 2.75 Å)", "V5": "10 V (2 at 2.33 to 2.57 and 8 at 2.90 to 3.12 Å), 1 Mn at 2.60 Å and 3 Sn (2 at 2.76 and 1 at 2.81 Å)", "Mn": "12 V (4 at 2.60, 4 at 2.68 and 4 at 2.71 Å) [distorted icosahedron]", "Sn1 and Sn2": "12 V at 2.72 to 2.81 Å [icosahedron]"}, "lowest_mixture_of_other_formulas": [{"formula": "V3Sn", "space_group": "Pm-3n", "share_of_atoms": 0.75, "formation_energy_eV_per_atom": -0.147, "structure_is_from": "the Materials Project"}, {"formula": "VMn", "space_group": "Pm-3m", "share_of_atoms": 0.125, "formation_energy_eV_per_atom": -0.224, "structure_is_from": "the Materials Project"}, {"formula": "V", "share_of_atoms": 0.125}], "energy_above_that_mixture_meV_per_atom": 53}, "structure": {"cell": {"a": 4.905, "b": 4.871, "c": 9.761}, "sites": [["V", "2m", 0, 0.2619, 0], ["V", "2n", 0, 0.2475, 0.5], ["V", "2s", 0.5, 0, 0.1143], ["V", "2s", 0.5, 0, 0.3696], ["V", "4x", 0.2623, 0.5, 0.238], ["Mn", "1f", 0.5, 0.5, 0], ["Sn", "1h", 0.5, 0.5, 0.5], ["Sn", "2q", 0, 0, 0.249]], "relaxed_in": "r²SCAN", "before_relaxation": {"source": "a guess, made by putting other elements into a known structure and scaling its cell", "space_group": "Pmmm", "cell": {"a": 4.888, "b": 4.89, "c": 9.769}, "sites": [["V", "2m", 0, 0.2562, 0], ["V", "2n", 0, 0.2464, 0.5], ["V", "2s", 0.5, 0, 0.1172], ["V", "2s", 0.5, 0, 0.3709], ["V", "4x", 0.2559, 0.5, 0.2429], ["Mn", "1f", 0.5, 0.5, 0], ["Sn", "1h", 0.5, 0.5, 0.5], ["Sn", "2q", 0, 0, 0.2503]]}}, "notes_on_the_results": {"notes": ["The formation energy is relative to bcc V, antiferromagnetic δ-Mn (lower in r²SCAN than its usual form) and grey Sn.", "The magnetic order is undecided, since the lowest states are too close to rank with confidence."]}, "run_times": {"relaxation_and_ground_state": ["The learned potential PET-OMat, first guess at the structure, which DFT may not use (16 atoms): 7 s on 4 vCPUs (AMD EPYC).", "r²SCAN single point (16 atoms, 48 k-points, spin-polarised): 2.4 min on 4 vCPUs (Intel Xeon).", "r²SCAN single point (16 atoms, 180 k-points, spin-polarised, light settings): 2.5 min on 16 vCPUs (AMD EPYC).", "r²SCAN relaxation, 3 runs: from 25 s (16 atoms, 180 k-points, 6 steps) to 70 s (32 atoms, 196 k-points, spin-polarised, 4 steps) on 16 vCPUs, summing to 2.7 min.", "r²SCAN single point (16 atoms, 180 k-points, light settings): 28 s on 4 vCPUs (Intel Xeon).", "r²SCAN single point, 22 runs: from 8 s (16 atoms, 180 k-points, spin-polarised, light settings) to 45 s (32 atoms, 196 k-points, spin-polarised) on 16 vCPUs, summing to 6.5 min.", "r²SCAN single point with band energies (32 atoms, 196 k-points, bands at 134 k-points, spin-polarised): 86 s on 16 vCPUs (AMD EPYC).", "r²SCAN single point with density of states (32 atoms, 36 k-points, 288-point k-mesh for the density of states, spin-polarised): 37 s on 16 vCPUs (AMD EPYC).", "r²SCAN+SOC single point with density of states (32 atoms, 36 k-points, 288-point k-mesh for the density of states): 12 min on 16 vCPUs (Intel Xeon).", "Together these used 7.0 vCPU-hours."]}}